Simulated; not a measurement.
{"formula": "CH7N7O4", "space_group": "Pc", "property": "refractive index and optical absorption", "method": {"name": "r²SCAN+rVV10 by independent particles, moved to HSE06's gap, without excitons, local fields, phonons or spin–orbit coupling", "program": "dft", "known_error": "In our tests on three crystals of molecules or rare-gas atoms the refractive index was 6 to 9% too high, partly because their relaxed cells are denser than the measured ones."}, "notes": ["Local fields, which are strong in a molecule or a molecular ion, would lower the index most along its bonds, and can halve the birefringence, though they hardly changed a carbonate's.", "The onsets rest on HSE06's gap, which is too narrow in such crystals, and leave out excitons, which lower a real edge and so take back much of that error, or reverse it. In our two tests, that gap lay 0.3 and 0.4 eV above the measured edge of absorption.", "The remaining notes are on the crystal's structure and ground state.", "In a crystal of molecules, the gap in r²SCAN+rVV10 was typically 35 to 45% narrower than by G₀W₀ in our tests."], "caution": "The crystal's structure or ground state is in some doubt; see the notes after the results.", "values": {"refractive_index_at_long_wavelengths": 1.7, "electronic_permittivity": 2.91, "refractive_index_at_589_nm": 1.74, "refractive_index_at_589_nm_by_polarisation": {"at 18° from a": 1.49, "along b": 1.84, "at 13° from c": 1.87}, "birefringence_at_long_wavelengths": 0.342, "birefringence_at_589_nm": 0.375, "abbe_number": 25, "onset_of_direct_absorption_at_1_per_μm_eV": 4.17, "onset_above_band_gap_eV": 0.51, "onset_of_direct_absorption_at_10_per_μm_eV": 4.38, "direct_absorption_at_589_nm_per_μm": 0, "efficiency_of_an_ideal_solar_cell_0.5_μm_thick_by_direct_absorption_percent": 0.2}, "structure": {"cell": {"a": 3.35, "b": 7.258, "c": 13.778, "beta": 95.1}, "sites": [["C", "2a", 0.0064, 0.0295, -0.0034], ["H", "2a", 0.0626, 0.127, 0.6186], ["H", "2a", 0.0482, 0.3546, 0.8515], ["H", "2a", 0.2102, 0.0639, 0.372], ["H", "2a", 0.266, 0.2166, 0.4701], ["H", "2a", 0.6569, 0.2217, 0.8232], ["H", "2a", 0.7509, 0.2853, 0.9992], ["H", "2a", 0.819, 0.0825, 0.1316], ["O", "2a", 0.295, 0.3511, 0.6727], ["O", "2a", 0.3324, 0.4041, 0.3046], ["O", "2a", 0.5214, 0.4378, 0.5367], ["O", "2a", 0.5667, 0.1432, 0.2585], ["N", "2a", 0.1644, 0.0951, 0.4415], ["N", "2a", 0.4486, 0.4671, 0.6224], ["N", "2a", 0.4752, 0.3072, 0.2438], ["N", "2a", 0.5577, 0.3602, 0.1516], ["N", "2a", 0.9019, 0.1953, 0.9594], ["N", "2a", 0.9346, 0.2265, 0.8599], ["N", "2a", 0.9513, 0.0081, 0.5888]], "relaxed_in": "r²SCAN+rVV10", "starting_structure": "a measured one from the Crystallography Open Database"}, "ground_state": {"method": "r²SCAN+rVV10", "program": "dft", "energy_above_hull_meV_per_atom": 481, "magnetic_order": "none"}, "notes_on_the_results": {"notes": ["Every transition is moved up by 1.15 eV, which makes the least direct gap 3.74 eV, as in HSE06. The band gap in HSE06 is 3.66 eV, and without phonons nothing is absorbed between the two.", "The transition across r²SCAN+rVV10's least direct gap, at Γ, is weak: its Kane energy 2|p|²/m is 0.02 eV, as a mean over polarisations. That is summed over the 2 transitions within about 0.03 eV of the lowest. The first transition at that point whose mean Kane energy is 1 eV or more lies 1.23 eV higher.", "Direct absorption that is under 1 per μm, but can still matter in a thick piece, begins at the least direct gap of 3.74 eV.", "Some polarisation reaches 1 per μm at 3.77 eV, and at 4.35 eV all of them do, a spread of 0.58 eV. The first polarisation lies perpendicular to the bc plane and the last at 9° from a, 14° apart. In between, the strongest absorption falls back to 0.63 per μm, at 3.85 eV.", "Up to 11 eV, the mean ε₂, smoothed by 0.1 eV, has 6 peaks, of which the lowest in energy and the most prominent are 0.71 at 4.4 eV, 3.5 at 5.0 eV, 4.2 at 5.9 eV and 6.1 at 7.9 eV.", "The remaining notes are on the crystal's structure and ground state.", "Its volume ends 8% smaller and its cell's a ends 7% shorter than in the measured structure from which it began. The calculation leaves out thermal and zero-point expansion."]}, "run_times": {"this_property": ["HSE06 single point with band energies (38 atoms, 36 k-points, bands at 6 k-points): 92 s on 16 vCPUs (Intel Xeon).", "r²SCAN+rVV10 single point with independent-particle optics (38 atoms, 48 k-points, 12-point k-mesh for the optics, 156 bands, k·p interpolation between the k-points): 25 s on 16 vCPUs (Intel Xeon).", "r²SCAN+rVV10 single point with independent-particle optics (38 atoms, 48 k-points, 1 k-point for the optics, 52 empty bands): 46 s on 16 vCPUs (Intel Xeon).", "Together these used 43 vCPU-minutes."]}}